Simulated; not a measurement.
{"material": "amorphous Sn₆₈In₁₇W₁₅ oxide", "family": "amorphous oxide semiconductors", "design": {"base": "Sn", "second": "In", "second_percent": 17, "third": "W", "third_percent": 15, "fourth": null, "fourth_percent": 0}, "nominal_atomic_percent": {"In": 5.55, "O": 67.37, "Sn": 22.19, "W": 4.89}, "method": "One cell of this glass, which learned potentials quenched from the melt and DFT then relaxed. One cell's values scatter about the glass's. Springs kept the hot anions from pairing. So fast a quench leaves more disorder than a real glass has, and the composition may really crystallise or unmix. VASP then calculated the cells in r²SCAN+rVV10 at one k-point, without spin. A cell counts as relaxed if no force is over 0.15 eV/Å. A learned potential proposes how the ions follow a strain or a field, and directions in which it slides are pinned. That can leave one cell's modulus a fifth too high. The moduli are Voigt's averages, an upper bound. Neighbours are counted within 1.32 times the cation's usual distance to its three nearest anions, and their means are over the cations. The mean bond length averages each kind of bond's median. The formation energy is from the elements' crystals and molecules, whose runs had their own cutoff and k-meshes, with no correction. The electrons' responses are plain r²SCAN's. ε∞ is from our DFT code, by perturbation theory on a 3×3×3 mesh, with the cells as VASP had relaxed them. The ions' part of κ is VASP's, with Born charges from a finite field at one k-point. The spectrum is VASP's, of independent electrons on a 3×3×3 mesh, with the empty bands raised by HSE06's shift. Tauc's line is fitted where α is 30,000 to 200,000 per cm, and no gap is given where it ends well below the cells' lowest transitions. The index is at 633 nm, from our DFT code's ε∞, with that spectrum's dispersion.", "check_against_measurements": {"summary": "Against measurements on dense films and bulk glasses of oxides and oxynitrides, this method's mean error, and its root-mean-square error in a change, were: density 1% low and 5% (45 cases); Young's modulus 18% low and 21% (29 cases); index 1% high and 3% (34 cases); dielectric constant κ 3% low and 37% (76 cases); Tauc gap 13% low and 23% (31 cases, and 1 with no value). Over amorphous materials of all sorts, they were 1% high and 2% for 50 bond lengths, and 1% high and 13% for 53 coordination numbers. No formation energy or thermal conductivity was compared. Those cases had ε∞ from VASP's finite field at one k-point, so the index and κ with our DFT code's ε∞ haven't been compared with measurements.", "properties": {"density": {"bar": "met", "least_change_taken_as_resolved": "12%"}, "Young's modulus": {"bar": "missed, with an error in a change of 21% (23% among films), against a bar of 11% and 64% for predicting no change", "least_change_taken_as_resolved": "26%"}, "refractive index": {"bar": "missed, with an error in a change of 4.1% among films, against a bar of 3.5% and 19% for predicting no change", "least_change_taken_as_resolved": "7%"}, "dielectric constant κ": {"bar": "missed, with an error in a change of 37% (45% among films), against a bar of 15% and 90% for predicting no change", "least_change_taken_as_resolved": "57%"}, "mean bond length": {"bar": "missed, with an error in a change of 2.7% among films, against a bar of 2% and 22% for predicting no change", "least_change_taken_as_resolved": "4%"}, "mean coordination number": {"bar": "missed, with an error in a change of 13% (15% among films), against a bar of 10% and 69% for predicting no change", "least_change_taken_as_resolved": "17%"}}}, "atoms_in_the_cell": {"In": 6, "O": 70, "Sn": 23, "W": 5}, "density_g_per_cm3": 6.698, "youngs_modulus_gpa": 118.476, "mean_coordination": 5.765, "mean_bond_length_angstrom": 2.041, "formation_energy_ev_per_atom": -1.835, "static_dielectric_constant": 14.857, "refractive_index": 2.123, "tauc_gap_ev": 3.031, "bulk_modulus_gpa": 111.852, "shear_modulus_gpa": 44.76, "electronic_dielectric_constant": 4.297, "hse06_gap_between_levels_at_gamma_ev": 2.508, "failures": [], "structure_from_the_learned_potential": {"cubic_cell_side_angstrom": 11.074, "positions_angstrom": {"In": [[6.557, 1.506, 3.73], [4.344, 5.832, 5.714], [7.466, 5.758, 6.67], [2.357, 2.534, 5.988], [0.085, 9.941, 10.458], [8.232, 10.195, 8.899]], "O": [[10.449, 10.514, 1.61], [8.696, 4.407, 5.59], [4.236, 5.058, 1.184], [4.075, 9.222, 6.671], [3.989, 7.968, 9.01], [0.964, 3.331, 7.361], [8.99, 6.446, 10.686], [9.654, 8.764, 9.645], [8.74, 8.011, 1.558], [10.917, 4.949, 0.235], [4.932, 4.408, 8.951], [3.183, 7.101, 4.521], [2.205, 3.242, 3.985], [3.207, 2.18, 0.814], [4.205, 10.978, 2.604], [3.224, 8.604, 2.015], [7.012, 8.842, 10.223], [7.335, 5.633, 1.928], [5.403, 0.26, 5.156], [4.698, 10.299, 0.132], [7.316, 3.474, 3.324], [6.292, 6.323, 9.944], [6.82, 1.18, 1.68], [10.224, 5.913, 2.911], [2.912, 0.855, 4.763], [7.945, 6.686, 4.731], [4.121, 1.868, 6.963], [7.432, 9.687, 5.196], [10.885, 0.748, 4.619], [8.431, 7.43, 7.549], [8.102, 3.651, 10.703], [9.693, 9.286, 4.17], [3.007, 10.486, 8.794], [5.343, 7.677, 1.473], [10.187, 0.226, 9.29], [1.339, 0.771, 6.899], [4.419, 2.029, 9.554], [5.737, 6.927, 6.867], [3.357, 4.355, 6.822], [1.641, 9.159, 6.429], [4.946, 5.538, 3.681], [5.965, 4.099, 6.397], [0.915, 5.452, 5.12], [9.367, 9.899, 6.901], [6.747, 9.796, 2.128], [7.622, 1.533, 5.525], [5.159, 8.849, 4.162], [0.821, 2.896, 1.791], [10.654, 7.53, 6.228], [1.432, 0.508, 2.64], [1.543, 1.608, 9.861], [1.932, 10.399, 0.225], [5.944, 3.189, 0.586], [4.835, 2.625, 3.246], [9.67, 1.614, 7.007], [6.735, 2.204, 8.033], [1.126, 8.56, 8.904], [8.645, 0.537, 3.384], [6.457, 9.554, 7.63], [1.258, 9.084, 3.967], [8.366, 4.478, 8.12], [10.153, 3.35, 3.562], [7.566, 0.794, 10.118], [2.371, 4.384, 9.921], [2.309, 6.85, 7.213], [9.339, 1.836, 1.016], [0.529, 8.226, 0.823], [11.006, 5.804, 8.651], [10.578, 3.067, 9.581], [1.744, 5.931, 2.251]], "Sn": [[8.832, 8.247, 5.634], [0.774, 4.528, 3.347], [0.164, 1.604, 8.286], [10.423, 7.673, 8.219], [8.753, 9.766, 2.49], [9.122, 0.192, 5.446], [3.256, 0.629, 10.443], [10.385, 6.714, 1.09], [7.173, 7.138, 0.461], [1.772, 5.04, 7.984], [3.623, 6.615, 2.515], [5.779, 4.279, 2.322], [8.595, 4.969, 3.64], [9.471, 4.728, 9.767], [6.028, 7.873, 8.723], [0.991, 3.273, 10.949], [4.25, 3.73, 10.713], [1.42, 10.739, 5.197], [8.238, 2.926, 6.823], [1.417, 9.616, 2.034], [10.531, 1.488, 2.648], [3.077, 1.72, 2.883], [1.385, 7.374, 5.308]], "W": [[5.591, 9.682, 5.646], [2.784, 8.894, 8.049], [7.662, 2.011, 0.324], [4.979, 9.593, 1.753], [5.176, 3.052, 7.739]]}}, "structure_relaxed_by_dft": {"cubic_cell_side_angstrom": 11.061, "positions_angstrom": {"In": [[6.548, 1.501, 3.722], [4.355, 5.808, 5.706], [7.453, 5.748, 6.653], [2.338, 2.527, 5.977], [0.086, 9.92, 10.442], [8.226, 10.19, 8.878]], "O": [[10.439, 10.505, 1.605], [8.687, 4.387, 5.579], [4.23, 5.063, 1.184], [4.055, 9.193, 6.649], [3.993, 7.944, 9.011], [0.949, 3.334, 7.349], [8.974, 6.444, 10.661], [9.625, 8.752, 9.637], [8.74, 7.995, 1.561], [10.906, 4.954, 0.233], [4.905, 4.416, 8.948], [3.191, 7.098, 4.53], [2.204, 3.231, 3.982], [3.213, 2.176, 0.812], [4.244, 10.998, 2.615], [3.229, 8.625, 2.026], [6.997, 8.844, 10.216], [7.335, 5.626, 1.925], [5.395, 0.261, 5.181], [4.691, 10.303, 0.134], [7.324, 3.458, 3.302], [6.28, 6.311, 9.934], [6.828, 1.167, 1.678], [10.225, 5.905, 2.906], [2.906, 0.839, 4.759], [7.946, 6.671, 4.716], [4.083, 1.845, 6.973], [7.433, 9.669, 5.171], [10.878, 0.733, 4.607], [8.406, 7.423, 7.541], [8.088, 3.663, 10.702], [9.703, 9.24, 4.153], [3.001, 10.462, 8.779], [5.339, 7.667, 1.49], [10.174, 0.218, 9.277], [1.321, 0.766, 6.897], [4.398, 2.042, 9.53], [5.731, 6.938, 6.847], [3.368, 4.33, 6.823], [1.618, 9.136, 6.436], [4.957, 5.537, 3.681], [5.947, 4.108, 6.384], [0.933, 5.44, 5.119], [9.362, 9.889, 6.889], [6.762, 9.774, 2.105], [7.603, 1.529, 5.516], [5.156, 8.849, 4.136], [0.826, 2.909, 1.784], [10.638, 7.503, 6.226], [1.438, 0.525, 2.613], [1.538, 1.612, 9.845], [1.931, 10.388, 0.218], [5.938, 3.179, 0.592], [4.831, 2.636, 3.256], [9.642, 1.616, 7.001], [6.7, 2.2, 8.011], [1.117, 8.543, 8.907], [8.642, 0.528, 3.388], [6.45, 9.552, 7.603], [1.26, 9.073, 3.96], [8.338, 4.472, 8.11], [10.151, 3.344, 3.562], [7.559, 0.803, 10.088], [2.357, 4.385, 9.913], [2.306, 6.835, 7.215], [9.338, 1.848, 1.02], [0.535, 8.212, 0.826], [10.986, 5.791, 8.633], [10.549, 3.06, 9.57], [1.772, 5.934, 2.27]], "Sn": [[8.825, 8.234, 5.624], [0.786, 4.526, 3.339], [0.151, 1.605, 8.278], [10.4, 7.66, 8.216], [8.756, 9.749, 2.49], [9.11, 0.2, 5.441], [3.247, 0.631, 10.424], [10.367, 6.711, 1.082], [7.163, 7.133, 0.463], [1.77, 5.029, 7.979], [3.643, 6.633, 2.521], [5.777, 4.277, 2.324], [8.599, 4.952, 3.632], [9.448, 4.724, 9.748], [6.032, 7.862, 8.709], [0.974, 3.274, 10.93], [4.245, 3.734, 10.712], [1.418, 10.714, 5.21], [8.199, 2.921, 6.817], [1.413, 9.615, 2.029], [10.527, 1.492, 2.642], [3.086, 1.717, 2.882], [1.385, 7.367, 5.302]], "W": [[5.589, 9.662, 5.645], [2.78, 8.861, 8.041], [7.65, 2.014, 0.319], [4.983, 9.592, 1.758], [5.129, 3.05, 7.734]]}}, "run_times": ["r²SCAN response to a field in our DFT code, 4 runs (96 to 104 atoms): 30 to 37 s each on one H100."]}